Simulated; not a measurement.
{"fragment": "CH3NH2", "formula": "CH5N", "face": "Mo₃Si(110)", "about": "Part of a network of reactions for the thermal atomic layer deposition of Mo3Si on itself. The slab was cut from the crystal at rev-vdW-DF2's lattice (a = 4.891 Å), and is 6.7 Å thick, with its lowest 44% of atoms held and Si outermost. In rev-vdW-DF2 it had the lowest surface energy of 15 endings of 5 low-index faces that aren't polar, each in its smallest cell, at chemical potentials midway between those of the film's equilibria with its two neighbouring solids. In rev-vdW-DF2's tests of this slab with Cl, CO and an adatom, a finer k-mesh than the energies' moved an energy of adsorption by up to 0.008 eV (0.5%), a wider cell (where the site was the same) by 0.005 eV (0.3%), and more held layers by 0.05 eV (3.1%), where the percentages are of those energies' mean size.", "method": "Plane-wave PAW DFT. rev-vdW-DF2 made the structures and vibrations, from starts that learned potentials proposed, and r²SCAN+rVV10, optB88-vdW and RPBE are single points on those structures. optB88-vdW is close kin to rev-vdW-DF2, so their agreement shows little, and RPBE has no dispersion, so it binds large fragments too weakly. A star marks what is adsorbed. Each fragment is alone in its cell on a clean face, where a film that grows is crowded and rough. Energies are electronic, with no zero-point energy unless they say so. The slab is Mo48Si24, with its lowest 32 atoms held, in a cell of 1.35 nm² by 25 Å, with a dipole correction. Its k-mesh is 2×2 shifted for structures and 3×3 shifted for energies, which are extrapolated from a Gaussian smearing of 0.2 eV. Each energy had a search for lower electronic states. rev-vdW-DF2's also tested for a magnet, and the other methods have spin only where it found one. Free molecules and solids were relaxed in rev-vdW-DF2 too, in cells and meshes of their own, and each method has one cutoff for them and the slab. Atoms count as bonded within 1.22 times the sum of their covalent radii plus 0.1 Å, and hollows of different stacking aren't told apart. Wavenumbers are with the slab held still, so by the reduced mass the stretch of a bond to one of its atoms is too low, by up to about half where that atom is much the lighter.", "search": "The learned potential PET-MAD relaxed 40 starts, which were made by docking it at random sites. It then tried 16 changes to the lowest. Another learned potential relaxed 96 more starts. DFT relaxed 3 of the proposed structures.", "known_errors": ["Against 9 binding energies of H, O and small molecules on Ru, Rh and Ir, derived from measurements, the mean absolute error was 0.33 eV (29% of the mean size) in rev-vdW-DF2, 0.49 (43%) in r²SCAN+rVV10, 0.33 (29%) in optB88-vdW and 0.29 (25%) in RPBE. In rev-vdW-DF2, all of them were too strong. RPBE's error is mostly that of NH₃ and two alkanes, which it binds too weakly or not at all. In rev-vdW-DF2, 7 differences between them of over 0.2 eV (0.61 on average) were 25% off, and 100% had the right sign. So rev-vdW-DF2 missed our pass mark (0.2 eV and 25%, with differences under 50% off and 85% right in sign). Trends between faces are barely tested. No measured case had a halogen, a precursor or a large ligand, or was on Mo or a compound.", "A random 75 early fragments were searched again, about three times as hard and from another seed. In rev-vdW-DF2 that found a state over 0.1 eV lower (3% of a mean formation energy) in 6 of them, by at most 0.8 eV. The larger ones among them had had about 50 to 65 starts on PET-MAD, where later ones have 112."], "adsorption_energy_eV": {"reaction": "CH3NH2(g) → CH3NH2*", "rev-vdW-DF2": -1.29, "r²SCAN+rVV10": -1.37, "optB88-vdW": -1.3, "RPBE": -0.62, "range": "0.75 eV, 66% of their mean size (0.08 eV without RPBE)", "signs": "agree"}, "formation_energy_eV": {"reaction": "CH4(g) + NH3(g) → CH3NH2* + H2(g)", "rev-vdW-DF2": -0.25, "r²SCAN+rVV10": -0.22, "optB88-vdW": -0.27, "RPBE": 0.54, "range": "0.81 eV, 253% of their mean size (0.05 eV without RPBE)", "signs": "differ, but only by RPBE's"}, "desorption": {"about": "Whole, by detailed balance with an ideal gas, assuming that every collision sticks with no barrier, on 15 sites a nm². It may react sooner. The adsorbate's atoms vibrate harmonically on a rigid slab, with imaginary modes and those under 50 cm⁻¹ raised to that, which understates the entropy of what is loosely bound.", "°C": [200, 300, 400], "rev-vdW-DF2_zero_point_change_on_adsorbing_eV": 0.09, "free_energy_of_adsorption_at_10_Pa_eV": {"rev-vdW-DF2": [0.02, 0.27, 0.52], "r²SCAN+rVV10": [-0.06, 0.19, 0.44], "optB88-vdW": [0.0, 0.26, 0.51], "RPBE": [0.68, 0.94, 1.19]}, "log10_rate_constant_per_s": {"rev-vdW-DF2": [4.3, 6.5, 8.0], "r²SCAN+rVV10": [3.5, 5.8, 7.4], "optB88-vdW": [4.2, 6.4, 7.9], "RPBE": [11.4, 12.4, 13.0], "range": [7.9, 6.6, 5.6], "range_without_RPBE": [0.8, 0.7, 0.6]}}, "in_rev-vdW-DF2": {"bonded": "N to 1 Mo", "bonds_to_the_slab_Å": {"N5–Mo(s)": [2.31]}, "own_bonds_Å": {"C1–H2": 1.1, "C1–H3": 1.1, "C1–H4": 1.1, "C1–N5": 1.48, "N5–H6": 1.02, "N5–H7": 1.02}, "bader_charge_e": 0.07, "bader_charges_e": {"C1": 0.3, "H2": 0.03, "H3": 0.03, "H4": 0.01, "N5": -1.02, "H6": 0.37, "H7": 0.37}, "work_function_eV": {"clean": 4.7, "with_it": 4.07}, "d_band_centre_of_the_bonded_atoms_when_clean_eV": -0.28, "largest_move_of_a_slab_atom_Å": 0.18, "wavenumbers_cm-1": "78 103 162 200 228 355 584 967 976 1004 1178 1286 1397 1440 1442 1570 2941 3016 3035 3338 3405", "poses_and_their_eV_above_it_on_the_structures_mesh": [["N to 1 Mo", 0.0], ["N to 1 Mo", 0.09], ["N to 1 Si", 0.25]], "structure_Å": "C1 0.00 0.00 2.59; H2 -0.39 0.98 2.29; H3 1.06 -0.05 2.29; H4 -0.08 -0.11 3.68; N5 -0.75 -1.06 1.88; H6 -1.74 -1.03 2.15; H7 -0.41 -1.98 2.16; Mo(s) -0.76 -1.06 -0.43"}, "run_times": ["a search for a fragment's poses with the learned potential PET-MAD (79 atoms): 230 s on 16 vCPUs (Intel Xeon).", "relaxations with a learned potential, and not DFT (79 atoms): 11 s on one shared H100.", "rev-vdW-DF2 relaxation of a slab, 4 runs (72 to 79 atoms): 31 to 225 s each on 16 vCPUs (AMD EPYC, Intel Xeon).", "rev-vdW-DF2 single point on a slab, with a search for lower electronic states, 3 runs (72 to 79 atoms): 15 to 324 s each on 16 vCPUs (AMD EPYC).", "r²SCAN+rVV10 single point on a slab, with a search for lower electronic states, 2 runs (72 to 79 atoms): 108 to 185 s each on 16 vCPUs (AMD EPYC).", "optB88-vdW single point on a slab, with a search for lower electronic states, 2 runs (72 to 79 atoms): 43 to 69 s each on 16 vCPUs (AMD EPYC).", "RPBE single point on a slab, with a search for lower electronic states, 2 runs (72 to 79 atoms): 35 to 165 s each on 16 vCPUs (AMD EPYC, Intel Xeon).", "rev-vdW-DF2 force constants of an adsorbate by finite differences in the DFT code, 2 runs (79 atoms): 353 to 629 s each on 16 vCPUs (AMD EPYC, Intel Xeon)."]}